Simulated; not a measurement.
{"formula": "CaNiC2", "space_group": "Amm2", "property": "plasma frequency and Fermi velocity", "method": {"name": "r²SCAN", "program": "The DFT code and BoltzTraP2 26.3.1", "known_error": "In our tests on 28 metals, its plasma frequencies missed the measured ones by 13% in the median and were mostly too high, most of all in the magnets Fe and FeSn, at 1.7 and 2.6 times the measured."}, "notes": ["BoltzTraP2 interpolated the bands from 1655 irreducible k-points. The sums over the Fermi surface are at 300 K, without spin–orbit coupling. The plasma frequency is Drude's, unscreened. All electrons are taken to have one mean free path λ, which isn't calculated. Correlations that make electrons heavier are left out."], "caution": "Some of these results are doubtful; see the notes after them.", "structure": {"cell": {"a": 3.673, "b": 4.517, "c": 6.001}, "sites": [["Ca", "2a", 0, 0, 0], ["Ni", "2b", 0.5, 0, 0.3803], ["C", "4e", 0.5, 0.147, 0.6899]], "relaxed_in": "r²SCAN", "starting_structure": "a calculated one from the Open Quantum Materials Database"}, "values": {"plasma_frequency_eV": 0.46, "rms_fermi_velocity_1e5_m_per_s": 1.18, "resistivity_times_mean_free_path_1e-16_ohm_m2": 295, "lowest_plasma_frequency_eV": 0.38, "highest_plasma_frequency_eV": 0.53, "resistivity_times_mean_free_path_along_best_axis_1e-16_ohm_m2": 228, "resistivity_times_mean_free_path_along_worst_axis_1e-16_ohm_m2": 408}, "ground_state": {"method": "r²SCAN", "program": "dft", "energy_above_hull_meV_per_atom": 14, "magnetic_order": "none"}, "notes_on_the_results": {"notes": ["The plasma frequency is 0.53 eV along a, 0.47 along c and 0.38 along b, with a root mean square of 0.46. On their own k-mesh, these sums have 0.074 states per eV and atom at the Fermi level.", "The resistivity times λ is 228 × 10⁻¹⁶ Ω m² along a, 302 along c and 408 along b, with a harmonic mean of 295.", "In this method it has few carriers, whose number rests on a slight overlap of the bands, so these figures are only rough.", "The remaining notes are on the crystal's structure and ground state.", "The crystal lies 14 meV per atom above another structure of this formula, one from our own calculations in space group Cc.", "The ground state's bands, in r²SCAN, touch or overlap only slightly, and that functional can close a real gap."]}, "run_times": {"this_property": ["r²SCAN single point with band energies, 4 runs (4 atoms, 972 k-points): from 15 s (bands at 320 k-points) to 23 s (bands at 640 k-points) on 4 vCPUs (AMD EPYC), summing to 74 s.", "r²SCAN single point with band energies (4 atoms, 972 k-points, bands at 1,655 k-points): 10 s on 16 vCPUs (AMD EPYC).", "BoltzTraP2, band interpolation and Boltzmann transport, 3 runs (4 atoms, 2 bands): from 4 s (240 irreducible k-points) to 15 s (1,655 irreducible k-points) on 4 vCPUs (AMD EPYC), summing to 24 s.", "Together these used 9.2 vCPU-minutes."]}}